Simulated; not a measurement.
{"formula": "RuAl2", "space_group": "Fddd", "property": "phonon spectrum", "method": {"name": "harmonic phonons by finite displacements in r²SCAN", "program": "The DFT code for the forces and phonopy 4.13 for the dynamical matrices, with our own scripts for the force constants, their interpolation and the sums", "known_error": "In our tests of r²SCAN on insulators without moments, the highest optical frequency at Γ, without any longitudinal shift, was typically 1.3% from the measured one (91 crystals) and the entropy at 298 K 1.2% (62), with nine in ten within about 6 and 4%, but one soft polar mode was 30% too low. Those tests had phonopy's usual interpolation, and not this one, which hasn't been tested against measurement. It's least sure for the softest sound waves, which it can make too stiff or too soft, and so for the displacements, above all in layers, chains or molecules."}, "notes": ["The force constants are from frozen waves at 5 distinct wavevectors, on a superlattice that is at least 9 Å across.", "On a superlattice under 10 Å across the displacements may be off by 5% or more, since it has few of the long waves on which they rest.", "The sums over the modes are given whether or not the crystal survives to each temperature, and leave out anharmonicity and thermal expansion.", "Its gap is so narrow that its electrons were smeared as a metal's are.", "An instability between the calculated wavevectors could be missed, as could a weak one to a uniform strain.", "The Debye temperature is that of a Debye spectrum with the same mean frequency, and can lie far from the usual one, which rests on the sound waves.", "Wavevectors q are in the reciprocal axes of the conventional cell.", "The remaining notes are on the crystal's structure and ground state.", "In an intermetallic compound, boride, carbide or silicide of a transition metal, the gap in r²SCAN can be too wide as well as too narrow."], "caution": "Some of these results are doubtful; see the notes after them.", "values": {"has_imaginary_modes": false, "highest_frequency_cm-1": 476, "optical_frequencies_at_gamma_cm-1": [132, 185, 211, 232, 245, 247, 249, 271, 300, 356, 357, 385, 396, 420, 476], "frequencies_at_zone_boundary_cm-1": {"q = (0, 0, 1)": [114, 114, 173, 173, 219, 219, 229, 229, 248, 248, 330, 330, 339, 339, 408, 408, 418, 418], "q = (0, 1, 0)": [128, 128, 144, 144, 215, 215, 219, 219, 262, 262, 288, 288, 378, 378, 383, 383, 450, 450], "q = (1/2, 1/2, 1/2)": [151, 159, 168, 188, 197, 200, 213, 216, 247, 275, 300, 330, 351, 365, 374, 396, 413, 462], "q = (1, 0, 0)": [166, 166, 168, 168, 207, 207, 232, 232, 276, 276, 292, 292, 346, 346, 399, 399, 438, 438]}, "dispersion_cm-1": {"(ζ, 0, 0)": {"ζ = 0": [0, 0, 0, 132, 185, 211, 232, 245, 247, 249, 271, 300, 356, 357, 385, 396, 420, 476], "ζ = 1/4*": [69, 82, 120, 176, 183, 192, 229, 239, 248, 258, 284, 307, 351, 370, 376, 390, 432, 463], "ζ = 1/2*": [122, 131, 172, 175, 181, 222, 227, 246, 247, 285, 300, 313, 341, 348, 367, 416, 427, 453], "ζ = 3/4*": [151, 155, 162, 175, 189, 215, 225, 248, 275, 295, 304, 316, 326, 363, 364, 383, 438, 456], "ζ = 1": [166, 166, 168, 168, 207, 207, 232, 232, 276, 276, 292, 292, 346, 346, 399, 399, 438, 438]}, "(0, ζ, 0)": {"ζ = 0": [0, 0, 0, 132, 185, 211, 232, 245, 247, 249, 271, 300, 356, 357, 385, 396, 420, 476], "ζ = 1/4*": [38, 42, 75, 134, 183, 223, 230, 243, 243, 256, 274, 299, 352, 359, 385, 392, 425, 474], "ζ = 1/2*": [74, 81, 139, 139, 177, 225, 233, 234, 245, 274, 278, 297, 351, 367, 385, 387, 433, 468], "ζ = 3/4*": [106, 115, 139, 164, 187, 220, 224, 226, 257, 272, 283, 293, 365, 377, 384, 384, 442, 460], "ζ = 1": [128, 128, 144, 144, 215, 215, 219, 219, 262, 262, 288, 288, 378, 378, 383, 383, 450, 450]}, "(0, 0, ζ)": {"ζ = 0": [0, 0, 0, 132, 185, 211, 232, 245, 247, 249, 271, 300, 356, 357, 385, 396, 420, 476], "ζ = 1/4*": [35, 46, 74, 143, 185, 211, 235, 245, 246, 248, 278, 301, 355, 359, 387, 398, 414, 472], "ζ = 1/2*": [67, 86, 138, 163, 185, 210, 239, 242, 245, 246, 295, 304, 351, 370, 393, 397, 404, 461], "ζ = 3/4*": [95, 112, 170, 180, 187, 218, 236, 237, 246, 248, 314, 315, 342, 370, 391, 402, 409, 442], "ζ = 1": [114, 114, 173, 173, 219, 219, 229, 229, 248, 248, 330, 330, 339, 339, 408, 408, 418, 418]}}, "density_of_states": {"bin_width_cm-1": 25, "percent_of_modes": [0, 0, 0, 1, 2, 5, 9, 10, 10, 10, 7, 3, 7, 6, 7, 8, 6, 4, 4, 0]}, "mean_frequency_cm-1": 275, "mean_frequency_by_element_cm-1": {"Ru": 193, "Al": 316}, "debye_temperature_of_the_mean_frequency_K": 528, "widest_gap_cm-1": 0, "zero_point_energy_meV_per_atom": 51.2, "vibrational_free_energy_meV_per_atom": {"50 K": 51, "100 K": 50, "200 K": 41, "298 K": 22, "600 K": -73, "1000 K": -256}, "vibrational_entropy_J_per_K_mol_atoms": {"50 K": 0.7, "100 K": 4.2, "200 K": 13.7, "298 K": 21.6, "600 K": 37.6, "1000 K": 50.1}, "isochoric_heat_capacity_J_per_K_mol_atoms": {"50 K": 2.1, "100 K": 9.1, "200 K": 18.0, "298 K": 21.3, "600 K": 24.0, "1000 K": 24.6}, "isochoric_specific_heat_at_298_K_J_per_g_K": 0.413, "mean_on_site_force_constant_N_per_m": {"Ru": 240, "Al": 172}, "rms_displacement_along_one_axis_at_298_K_Å": {"Ru": 0.052, "Al": 0.068}, "rms_displacement_along_one_axis_at_0_K_Å": {"Ru": 0.031, "Al": 0.047}, "rms_displacement_by_axis_at_298_K_Å": {"Ru": {"a": 0.055, "b": 0.052, "c": 0.05}, "Al": {"a": 0.067, "b": 0.072, "c": 0.065}}}, "measured": ["Measured: Debye temperature 520 K (orthorhombic TiSi2 type, ceramic, from elastic constants, ultrasonic pulse echo).", "Measured: heat capacity 62.01 J/(mol K), or 20.67 J/(K·mol of atoms) (orthorhombic TiSi2 type, ceramic, 300 K, laser flash).", "Measured: heat capacity 62.01 J/(mol K) (orthorhombic TiSi2 type, ceramic, 300 K, laser flash)."], "structure": {"origin_choice": 2, "cell": {"a": 4.706, "b": 7.979, "c": 8.783}, "sites": [["Ru", "8a", 0.125, 0.125, 0.125], ["Al", "16f", 0.125, 0.454, 0.125]], "relaxed_in": "r²SCAN", "starting_structure": "a calculated one from the Materials Project"}, "ground_state": {"method": "r²SCAN", "program": "dft", "energy_above_hull_meV_per_atom": 0, "magnetic_order": "none"}, "notes_on_the_results": {"notes": ["For the interpolation, each force constant is shared among its pair's periodic images, with weights that fall as the seventh power of their distance, and the shares are then adjusted to meet Born and Huang's conditions of rotational invariance and zero stress. That leaves the modes at the superlattice's own wavevectors as they were calculated.", "The band gap in r²SCAN is too small for Born charges, so the LO–TO splitting is left out near Γ, and the top of each band of modes may be too low. So may the highest frequency, and any gap between the bands may be too wide or not be real.", "The zone's boundary is listed only where a wave doubles the cell. The softest mode there has 51% of its kinetic energy on Al and 49% on Ru. Al moves furthest.", "The spectrum has no gap wider than 6 cm⁻¹.", "The dispersion's lines are in the reciprocal axes of the conventional cell, and run from Γ up to the wave that doubles the primitive cell. A point with * is interpolated, which is least sure for the lowest branches, and can make a real mode imaginary, or an imaginary one real. On a superlattice under 10 Å across, a low mode with * can be off by half or more, as one was in our test of HfVGe. Without the LO–TO splitting, its longitudinal modes may be too low at ζ = 0, and any interpolated point is less sure."]}, "run_times": {"this_property": ["r²SCAN single point, 25 runs: from 11 s (6 atoms, 1,344 k-points) to 39 s (12 atoms, 672 k-points) on 16 vCPUs, summing to 10 min.", "phonopy, phonon spectrum and thermal properties from given force constants (6 atoms): 2 s on 4 vCPUs (AMD EPYC).", "phonopy, phonon spectrum and thermal properties from given force constants (6 atoms): 3 s on 1 vCPU (Intel Xeon).", "phonopy, phonon density of states from given force constants (6 atoms): 1 s on 1 vCPU (Intel Xeon).", "phonopy, phonon dispersion from given force constants (6 atoms): 1 s on 1 vCPU (Intel Xeon).", "Together these used 2.8 vCPU-hours."]}}